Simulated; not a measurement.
{"formula": "HfRu3Ga2", "space_group": "P-3m1", "property": "surface energy and work function", "of": {"face": "(0 0 0 1)", "terminations": ["Ru, with Ga at 0.96 Å beneath it as cut", "Ga, with Ru at 0.67 Å beneath it as cut"]}, "method": {"name": "r²SCAN on a slab", "program": "dft", "known_error": "In our r²SCAN tests, work functions were 0.2 eV too low on average and up to 0.7 (37 faces of 16 crystals), and five elements' mean surface energies within 21% of measurement; compounds' are untested."}, "notes": ["The surface stress is rough: in our test on one face of a metal, it went from 0.8 to 1.9 N/m with the mesh and the thickness.", "The cut breaks 30.1 Ru–Ga (2.60 to 2.70 Å), 18.1 Ru–Ru (3.01 Å) and 6.0 Hf–Ru (2.63 Å) bonds per nm², for the two new faces together.", "The slab's two sides differ, so its energy and stress are their means, and any pair of numbers is in the order of the terminations.", "The slab is bare and stoichiometric. A learned potential (PET-OMat) chose its cut and starting positions, from which r²SCAN relaxed it, with its middle held. A reconstruction may have been missed, and no other thickness was tried.", "The values leave out spin–orbit coupling."], "values": {"mean_surface_energy_J_per_m2": 2.57, "work_function_eV": [4.58, 4.88], "mean_tensile_surface_stress_averaged_over_directions_N_per_m": 2.2, "outer_atoms_move_out_from_slab_middle_A": [{"Ru": -0.15}, {"Ga": -0.1}]}, "structure": {"cell": {"a": 4.377, "c": 5.269}, "sites": [["Hf", "1a", 0, 0, 0], ["Ru", "1b", 0, 0, 0.5], ["Ru", "2d", "1/3", "2/3", 0.1894], ["Ga", "2d", "1/3", "2/3", 0.6825]], "relaxed_in": "r²SCAN", "starting_structure": "a calculated one from the Alexandria database", "slab": {"atoms": 18, "thickness_A": 15.8, "surface_cell": {"a": 4.38, "b": 4.38, "gamma": 120.0}}}, "ground_state": {"method": "r²SCAN", "program": "dft", "energy_above_hull_meV_per_atom": 0, "magnetic_order": "none"}, "notes_on_the_results": {"notes": ["Another cut of this face gives 2.42 J/m²."]}, "run_times": {"this_property": ["The learned potential PET-OMat, first guess at the structure, which DFT may not use (6 atoms): 8 s on 4 vCPUs (Intel Xeon).", "The learned potential PET-OMat, screening and relaxations of candidate slabs, 3 runs (at most 112 atoms): from 26 s (1 face) to 2.9 min (14 faces) on 16 vCPUs (AMD EPYC), summing to 3.8 min.", "r²SCAN relaxation in a fixed cell, 4 runs (cell with vacuum): from 24 s (18 atoms, 81 k-points, 6 steps) to 1.9 min (48 atoms, 35 k-points, 6 steps) on 16 vCPUs, summing to 3.5 min.", "r²SCAN relaxation in a fixed cell (36 atoms, 45 k-points, cell with vacuum, 8 steps): 5 s on one H100 GPU.", "r²SCAN single point, 6 runs: from 38 s (6 atoms, 13×13×13 k-mesh) to 3.2 min (24 atoms, 143 k-points, cell with vacuum) on 4 vCPUs, summing to 12 min.", "r²SCAN single point, 4 runs: from 19 s (18 atoms, 169 k-points, cell with vacuum) to 3.0 min (48 atoms, 77 k-points, cell with vacuum) on 16 vCPUs, summing to 5.1 min.", "Together these used 4.1 vCPU-hours and 5 s of an H100.", "These runs were for 5 cuts of its faces together."]}}